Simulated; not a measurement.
{"formula": "Sr2NbMoO6", "space_group": "C2/m", "property": "electric field gradients and quadrupole couplings", "method": {"name": "r²SCAN+U (U = 2.7 eV on Mo)", "program": "dft", "known_error": "In our tests on 74 crystals, none a known magnet or with a U, 83 quadrupole couplings lay typically 10% from the measured ones, but small ones can be far off, and in four salts with nearly degenerate d orbitals Fe's Mössbauer splittings were mostly 1.6 to 3 times too large."}, "notes": ["The gradients are for atoms at rest. Vzz is the tensor's principal value of largest size. A coupling is the size of eQVzz/h, for the isotope's tabulated quadrupole moment Q (Stone, IAEA, INDC(NDS)-0833, 2021). A site's number counts its element's sites in the structure's order.", "The remaining notes are on the crystal's structure and ground state.", "A non-collinear magnetic order, of which none was calculated, may be lower.", "The gap in r²SCAN+U may be too narrow, but a U on Mo or W can also open a gap in a crystal that is really a metal.", "r²SCAN+U can choose the wrong magnetic order, or give one to a crystal that really has none."], "caution": "Some of these results are doubtful; see the notes after them.", "structure": {"cell": {"a": 9.859, "b": 5.691, "c": 5.743, "beta": 125.45}, "sites": [["Sr", "4i", 0.25, 0, 0.7558], ["Nb", "2a", 0, 0, 0], ["Mo", "2d", 0, 0.5, 0.5], ["O", "4i", 0.2423, 0, 0.3087], ["O", "8j", 0.0356, 0.2443, 0.7937]], "relaxed_in": "r²SCAN+U (U = 2.7 eV on Mo)", "starting_structure": "a calculated one, made by putting other elements into a structure from the Materials Project or the Crystallography Open Database and relaxing it with the learned potential PET-OMat"}, "values": {"sites": {"Sr": {"Vzz_1e21_V_per_m2": -3.63, "asymmetry": 0.46, "isotope": "87Sr", "quadrupole_coupling_size_MHz": 26.8, "highest_NQR_line_MHz": 4.39}, "Nb": {"Vzz_1e21_V_per_m2": 0.86, "asymmetry": 0.61, "Vzz_axis": "along b", "isotope": "93Nb", "quadrupole_coupling_size_MHz": 6.64, "highest_NQR_line_MHz": 1.07}, "Mo": {"Vzz_1e21_V_per_m2": -0.84, "asymmetry": 0.85, "isotope": "95Mo", "quadrupole_coupling_size_MHz": 0.447, "highest_NQR_line_MHz": 0.121}, "O1": {"Vzz_1e21_V_per_m2": 2.6, "asymmetry": 0.6, "isotope": "17O", "quadrupole_coupling_size_MHz": 1.61, "highest_NQR_line_MHz": 0.454}, "O2": {"Vzz_1e21_V_per_m2": 2.54, "asymmetry": 0.27, "isotope": "17O", "quadrupole_coupling_size_MHz": 1.57, "highest_NQR_line_MHz": 0.465}}}, "ground_state": {"method": "r²SCAN+U", "program": "dft", "energy_above_hull_meV_per_atom": 0, "magnetic_order": "antiferromagnetic"}, "notes_on_the_results": {"notes": ["By Löwdin's projections, Nb's d orbitals hold 3.13 electrons, and dxy + dx²−y² − (dxz + dyz)/2 − dz² is −0.01, with z along the axis of Vzz. These counts move charge from anions to cations, so they compare only between sites with like neighbours, and to about 0.03 electron. A positive imbalance makes Vzz more positive, but uneven p orbitals, which aren't counted, often outweigh it.", "The gradients are those of the magnetic state, whose order, uneven filling of the orbitals or slight distortion can give a site a gradient or an asymmetry that the structure's symmetry forbids. Where it makes a site's atoms differ, the largest is given. Vzz runs from +2.38 to +2.54 at O2. An NQR line leaves out the hyperfine field of that order, which would split it.", "Where the asymmetry is near 1, Vzz's sign and axis say little.", "The remaining notes are on the crystal's structure and ground state.", "The lowest calculated mixture of competing phases rests on the fitted energy of Mo, with which that metal's compounds are usually off by 0.1 eV for each of its atoms, and seldom by over 0.3. Alloys and other metal-rich compounds of Mo are left out in r²SCAN+U, and one of them might lower the mixture.", "In its magnetic order, a distortion shifts atoms by up to 0.04 Å, which is averaged out in the structure that is given."]}, "run_times": {"this_property": ["r²SCAN+U single point with electric field gradients (20 atoms, 150 k-points, spin-polarised): 37 s on 16 vCPUs (AMD EPYC).", "r²SCAN+U single point (20 atoms, 150 k-points, spin-polarised): 41 s on 16 vCPUs (AMD EPYC).", "Together these used 21 vCPU-minutes."]}}